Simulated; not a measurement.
{"material": "amorphous SiO₂/largely crystalline HfO₂ with an oxide layer of 75% Ti and 25% Sn", "family": "dipole layers between amorphous silica and largely crystalline hafnia", "design": {"dopant": "Sn", "codopant": "Ti", "share": 75}, "added_cations_1e14_per_cm2": {"Sn": 1.81, "Ti": 5.44}, "method": "Learned potentials made this structure. NEP89 quenched the two films, and PET-MAD relaxed them, and then, with every mass set to 25 u, melted the middle of the stack at 5000 K, held it at 3200 K for 4.5 ps, cooled it to 1400 K in 9 ps and then to 100 K, and relaxed it. r²SCAN at 500 eV (PAW, Γ point, dipole correction) then relaxed it for up to 12 steps, towards 0.12 eV/Å. Atoms tagged 0 stayed where the potentials put them, and those tagged 2 moved as one body. The undoped stacks' and crystalline oxides' values were calculated beforehand in the DFT code, with the same PAW files. A threshold shift is the vacuum step of a blank, which is the same stack with a layer of HfO₂, less this stack's.", "check_against_measurements": "This method missed its check: for six elements, differences between mean shifts were 0.32 V off, where 0.25 was allowed and predicting no change gives 0.44. That supports a large change's direction, and not its size. The other quantities are unchecked. No measured shift was compared for Sn. Measured with Ti alone, in other stacks: about +0.25 V for 1 nm of its oxide (Maeng et al., Applied Physics Letters 96, 082905, 2010).", "limits": "There is no silicon channel, gate metal or fixed charge, and the layer was put at the interface by hand. The potentials have no explicit long-range electrostatics. PET-MAD's energies favour large dipoles more than r²SCAN's do, so it probably exaggerates differences between layers. The slab's free faces can set its gap. The melt's height is fixed by an assumed volume for each oxide, which the added thickness mostly repeats.", "note": "This is one small glass. Its step scatters from glass to glass by 0.6 to 1.2 V, depending on the layer, so only the mean of many is a prediction. A state's shares are as the DFT code divides it among the atoms, and another division would give other shares.", "zero_of_the_shifts": "The blank only adds HfO₂ to HfO₂, which should shift nothing, yet its vacuum step lies 0.26 ± 0.05 V from that of the stack with no layer, for an unknown cause. So the zero of these shifts is unsure by about that much, and those from the blank were mostly more negative than the measured ones. This layer's mean shift is negative from the blank and positive from the stack with no layer, so the calculation doesn't show which way it moves a threshold.", "threshold_shift_of_all_cells_V": {"mean": -0.15, "standard_error": 0.065, "cells": 123, "mean_from_the_stack_with_no_layer": 0.126}, "left_out_of_the_mean_because": "the gap was under 0.2 eV", "r2SCAN": {"vacuum_step_hafnia_less_silica_eV": -1.257, "slab_gap_eV": 0.046, "highest_filled_state_shares": {"O": 0.95, "Si": 0.0, "Hf": 0.04, "Ti": 0.0, "Sn": 0.0}, "lowest_empty_state_shares": {"O": 0.8, "Si": 0.01, "Hf": 0.01, "Ti": 0.01, "Sn": 0.17}, "threshold_shift_V": 0.509, "largest_force_left_eV_per_angstrom": 0.162, "dopants": {"Sn": {"effective_coordination_number": 3.46, "oxygen_bond_angstrom": 1.988, "share_of_its_oxygens_on_Si": 0.71, "share_of_its_oxygens_on_Hf": 0.14}, "Ti": {"effective_coordination_number": 4.42, "oxygen_bond_angstrom": 1.877, "share_of_its_oxygens_on_Si": 0.46, "share_of_its_oxygens_on_Hf": 0.54}}, "Si_O_Si_bridges": 38, "oxygens_on_one_Si": 20, "O_O_bonds": 0}, "structure_from_the_learned_potentials": {"cell_angstrom": [10.5, 10.5, 29.0], "elements": "O Si Si O Si Si O O O O O O O O Si Si O Si O O Si O Si O O O O O O O O O Si Si Si Si O Si O O O O O O O O O Si Si Si O O Si O Si Si Si O O Si O Si O O O O O O O O Si O O O O Hf O Hf Hf O O Hf O O Hf O O O O O O O O O Hf O O O O Hf Hf O Hf Hf Hf O O Hf O Hf O O Hf Hf Hf O Hf O Hf Hf O Hf O O O O O O O O O O O O Hf O O Hf O O Hf Hf O O O Ti Ti O Ti Sn O O Ti O O O Ti O O O O Ti Sn O O O O O", "tags": "001111010100100111101010100001111000001110011111100001000101111000001001212112212111211222221112121212211222212222211212111111122121111222211212111111111111111111111111", "positions_angstrom": [[3.792, 8.636, 7.705], [7.759, 6.128, 5.972], [9.06, 1.026, 9.25], [3.803, 9.017, 12.188], [10.253, 8.853, 8.785], [10.472, 10.121, 11.337], [2.529, 9.743, 5.776], [4.138, 5.189, 9.892], [0.84, 8.974, 7.579], [9.583, 7.411, 8.852], [9.82, 1.981, 8.107], [0.315, 0.647, 6.087], [9.276, 9.379, 12.097], [5.934, 2.507, 5.681], [5.158, 8.145, 8.446], [2.976, 2.234, 13.904], [8.419, 6.079, 12.392], [5.443, 2.894, 12.135], [1.235, 10.394, 12.273], [5.305, 6.587, 8.063], [0.395, 3.633, 13.704], [7.894, 6.068, 7.583], [5.205, 8.579, 11.554], [7.062, 10.428, 5.635], [5.438, 2.095, 10.693], [6.581, 5.103, 5.523], [7.075, 1.338, 7.833], [5.059, 8.904, 5.398], [7.426, 7.683, 5.563], [5.059, 8.767, 9.91], [0.544, 9.122, 10.17], [7.606, 1.333, 9.993], [9.633, 5.398, 11.585], [0.003, 4.905, 6.11], [1.467, 10.311, 6.86], [2.9, 5.617, 5.905], [6.392, 8.9, 7.703], [5.436, 4.038, 5.989], [6.469, 2.544, 13.352], [4.044, 6.857, 16.043], [10.035, 3.996, 12.366], [0.161, 3.307, 5.957], [8.515, 2.015, 5.784], [5.437, 6.96, 11.6], [10.05, 3.388, 15.072], [10.053, 0.998, 10.556], [3.958, 2.926, 12.805], [8.177, 6.274, 13.998], [6.107, 1.526, 9.22], [7.073, 1.446, 6.215], [10.377, 5.223, 7.709], [4.625, 1.343, 8.413], [3.629, 8.592, 6.069], [9.107, 5.164, 10.033], [6.535, 8.962, 6.064], [9.963, 1.967, 6.487], [4.356, 5.309, 8.328], [3.306, 5.57, 12.243], [9.2, 5.596, 5.389], [4.673, 5.572, 11.394], [5.744, 4.442, 11.764], [4.768, 5.674, 16.772], [9.111, 10.005, 8.623], [1.372, 5.433, 5.437], [4.016, 4.548, 5.318], [2.956, 5.472, 7.53], [5.168, 4.098, 7.604], [2.117, 0.875, 7.934], [1.451, 2.473, 13.37], [3.246, 7.139, 5.497], [9.157, 5.873, 8.562], [3.426, 0.706, 13.838], [4.259, 7.397, 23.682], [7.367, 4.956, 14.551], [0.761, 10.211, 23.638], [6.175, 10.047, 19.536], [4.236, 9.592, 19.939], [0.761, 3.591, 22.148], [4.261, 8.843, 22.16], [2.984, 2.857, 15.435], [6.013, 5.006, 21.666], [2.631, 8.34, 15.993], [1.614, 9.666, 14.966], [6.716, 10.346, 14.733], [4.26, 3.59, 22.15], [0.812, 3.672, 20.051], [0.643, 1.584, 16.646], [6.013, 10.256, 21.676], [0.76, 4.957, 23.623], [7.758, 10.211, 23.637], [7.763, 4.958, 23.623], [2.511, 5.005, 21.667], [7.706, 3.651, 20.002], [7.788, 2.504, 16.135], [2.459, 0.025, 19.372], [7.758, 2.153, 23.678], [2.348, 7.663, 13.9], [7.758, 7.398, 23.681], [1.148, 6.969, 16.687], [6.01, 6.253, 23.253], [7.855, 7.438, 18.261], [4.258, 2.151, 23.681], [0.761, 8.845, 22.163], [2.445, 4.958, 19.411], [7.635, 2.22, 18.327], [2.511, 2.476, 21.865], [9.511, 7.73, 21.871], [7.76, 8.844, 22.162], [9.509, 10.257, 21.681], [6.042, 4.837, 19.458], [6.01, 7.73, 21.87], [2.51, 10.257, 21.678], [9.51, 6.252, 23.253], [9.509, 1.01, 23.262], [2.51, 6.253, 23.253], [5.881, 0.929, 18.186], [9.515, 4.807, 19.473], [0.76, 2.153, 23.677], [9.475, 10.232, 19.378], [6.01, 1.006, 23.26], [4.126, 9.596, 16.099], [1.043, 7.674, 18.625], [9.182, 5.825, 17.601], [5.278, 1.918, 15.911], [0.602, 1.01, 19.37], [2.885, 1.87, 18.279], [9.499, 3.136, 18.237], [9.509, 2.478, 21.867], [4.264, 10.209, 23.634], [0.836, 9.138, 20.075], [4.261, 4.957, 23.623], [2.151, 9.29, 17.867], [9.264, 0.359, 14.566], [8.836, 0.613, 17.548], [5.789, 10.404, 16.359], [9.511, 5.005, 21.665], [6.008, 2.478, 21.866], [7.759, 3.592, 22.148], [2.511, 7.731, 21.87], [4.233, 4.123, 20.115], [0.069, 5.323, 16.182], [2.51, 1.008, 23.26], [7.791, 8.818, 19.998], [0.76, 7.397, 23.682], [0.476, 6.152, 19.737], [0.896, 2.48, 18.131], [1.844, 6.247, 12.99], [7.82, 0.878, 19.866], [2.477, 9.731, 13.364], [7.886, 9.522, 13.454], [1.28, 4.963, 14.222], [6.0, 6.159, 17.798], [6.584, 3.362, 15.005], [3.794, 4.706, 17.704], [7.534, 7.722, 14.273], [5.181, 4.41, 15.786], [4.094, 2.881, 16.874], [2.828, 6.819, 19.066], [6.47, 9.4, 12.044], [6.033, 3.428, 18.1], [7.752, 6.13, 19.721], [9.444, 1.473, 15.861], [3.09, 0.775, 9.657], [9.595, 8.496, 18.221], [6.532, 8.943, 17.77], [9.587, 6.27, 14.785], [1.27, 4.305, 17.644], [0.488, 6.307, 11.731]]}, "structure_after_r2SCAN": {"cell_angstrom": [10.5, 10.5, 29.0], "elements": "O Si Si O Si Si O O O O O O O O Si Si O Si O O Si O Si O O O O O O O O O Si Si Si Si O Si O O O O O O O O O Si Si Si O O Si O Si Si Si O O Si O Si O O O O O O O O Si O O O O Hf O Hf Hf O O Hf O O Hf O O O O O O O O O Hf O O O O Hf Hf O Hf Hf Hf O O Hf O Hf O O Hf Hf Hf O Hf O Hf Hf O Hf O O O O O O O O O O O O Hf O O Hf O O Hf Hf O O O Ti Ti O Ti Sn O O Ti O O O Ti O O O O Ti Sn O O O O O", "tags": "001111010100100111101010100001111000001110011111100001000101111000001001212112212111211222221112121212211222212222211212111111122121111222211212111111111111111111111111", "positions_angstrom": [[3.792, 8.636, 7.705], [7.759, 6.128, 5.972], [9.128, 1.018, 9.284], [4.012, 8.853, 12.288], [10.269, 8.825, 8.788], [10.612, 10.04, 11.315], [2.529, 9.743, 5.776], [4.098, 5.158, 9.883], [0.84, 8.974, 7.579], [9.584, 7.395, 8.915], [9.82, 1.981, 8.107], [0.315, 0.647, 6.087], [9.45, 9.239, 12.065], [5.934, 2.507, 5.681], [5.158, 8.145, 8.446], [2.897, 2.241, 13.727], [8.337, 5.956, 12.232], [5.366, 2.888, 12.054], [1.462, 10.264, 12.166], [5.305, 6.587, 8.063], [0.296, 3.462, 13.496], [7.894, 6.068, 7.583], [5.346, 8.518, 11.485], [7.062, 10.428, 5.635], [5.414, 2.058, 10.639], [6.581, 5.103, 5.523], [7.075, 1.338, 7.833], [5.059, 8.904, 5.398], [7.426, 7.683, 5.563], [4.974, 8.861, 9.883], [0.67, 9.089, 10.105], [7.666, 1.379, 9.993], [9.546, 5.236, 11.459], [0.003, 4.905, 6.11], [1.467, 10.311, 6.86], [2.9, 5.617, 5.905], [6.392, 8.9, 7.703], [5.436, 4.038, 5.989], [6.359, 2.416, 13.235], [3.807, 6.624, 15.838], [9.895, 3.809, 12.191], [0.161, 3.307, 5.957], [8.515, 2.015, 5.784], [5.586, 6.917, 11.355], [9.93, 3.214, 14.848], [10.133, 0.931, 10.583], [3.853, 3.017, 12.652], [8.099, 6.13, 13.834], [6.164, 1.542, 9.221], [7.073, 1.446, 6.215], [10.377, 5.223, 7.709], [4.625, 1.343, 8.413], [3.629, 8.592, 6.069], [9.011, 5.034, 9.93], [6.535, 8.962, 6.064], [9.963, 1.967, 6.487], [4.356, 5.309, 8.328], [3.388, 5.734, 12.251], [9.2, 5.596, 5.389], [4.7, 5.578, 11.339], [5.743, 4.423, 11.723], [4.53, 5.413, 16.538], [9.138, 9.993, 8.665], [1.372, 5.433, 5.437], [4.016, 4.548, 5.318], [2.956, 5.472, 7.53], [5.168, 4.098, 7.604], [2.117, 0.875, 7.934], [1.376, 2.33, 13.143], [3.246, 7.139, 5.497], [9.157, 5.873, 8.562], [3.515, 0.768, 13.588], [3.994, 7.055, 23.395], [7.282, 4.841, 14.425], [0.497, 9.869, 23.35], [5.901, 9.72, 19.235], [3.978, 9.272, 19.654], [0.496, 3.249, 21.86], [3.997, 8.501, 21.873], [2.818, 2.728, 15.281], [5.748, 4.664, 21.378], [2.394, 8.047, 15.78], [1.599, 9.754, 14.881], [6.748, 10.208, 14.618], [3.995, 3.248, 21.862], [0.571, 3.347, 19.767], [0.452, 1.368, 16.416], [5.748, 9.914, 21.388], [0.495, 4.615, 23.335], [7.494, 9.868, 23.349], [7.498, 4.616, 23.335], [2.246, 4.663, 21.379], [7.43, 3.329, 19.702], [7.636, 2.321, 15.939], [2.218, -0.278, 19.162], [7.493, 1.811, 23.391], [1.987, 7.651, 13.749], [7.493, 7.056, 23.393], [0.95, 6.718, 16.432], [5.745, 5.911, 22.965], [7.595, 7.156, 17.99], [3.994, 1.809, 23.393], [0.496, 8.503, 21.875], [2.208, 4.681, 19.175], [7.373, 1.914, 18.082], [2.246, 2.134, 21.578], [9.246, 7.388, 21.583], [7.496, 8.502, 21.874], [9.244, 9.915, 21.393], [5.782, 4.534, 19.204], [5.745, 7.388, 21.582], [2.245, 9.915, 21.39], [9.245, 5.91, 22.965], [9.244, 0.667, 22.974], [2.245, 5.91, 22.965], [5.603, 0.603, 17.882], [9.25, 4.517, 19.205], [0.496, 1.811, 23.39], [9.228, 9.919, 19.119], [5.745, 0.664, 22.972], [3.965, 9.217, 15.208], [0.81, 7.373, 18.384], [8.944, 5.541, 17.324], [5.066, 1.636, 15.687], [0.353, 0.702, 19.091], [2.676, 1.583, 18.064], [9.262, 2.828, 17.993], [9.245, 2.136, 21.579], [4.0, 9.867, 23.347], [0.603, 8.845, 19.778], [3.997, 4.614, 23.335], [2.036, 8.996, 17.596], [9.278, 0.106, 14.391], [8.628, 0.335, 17.285], [5.512, 10.124, 16.016], [9.246, 4.663, 21.377], [5.744, 2.135, 21.579], [7.494, 3.25, 21.86], [2.246, 7.389, 21.583], [3.983, 3.784, 19.828], [-0.136, 5.049, 15.973], [2.246, 0.666, 22.973], [7.506, 8.485, 19.689], [0.496, 7.055, 23.394], [0.235, 5.84, 19.458], [0.674, 2.231, 17.96], [1.745, 6.146, 12.829], [7.546, 0.542, 19.573], [2.723, 9.688, 13.372], [7.969, 9.352, 13.355], [1.203, 4.787, 13.974], [5.747, 5.884, 17.566], [6.477, 3.25, 14.863], [3.561, 4.444, 17.451], [7.443, 7.578, 14.111], [5.01, 4.216, 15.524], [3.932, 2.584, 16.752], [2.596, 6.537, 18.824], [6.643, 9.355, 11.859], [5.75, 3.123, 17.813], [7.513, 5.812, 19.434], [9.285, 1.254, 15.716], [3.224, 0.417, 9.492], [9.349, 8.202, 17.955], [6.234, 8.651, 17.423], [9.535, 6.124, 14.552], [1.038, 4.047, 17.418], [0.437, 6.096, 11.549]]}, "run_times": ["melt and quench of 2 cells with the learned potential PET-MAD, 64 runs (168 atoms): 2,200 to 5,316 s each on 4 vCPUs (AMD EPYC, Intel Xeon).", "r²SCAN relaxation, 128 runs (168 atoms): 105 to 1,274 s each on 16 vCPUs (AMD EPYC, Intel Xeon).", "HSE06 single point, 4 runs (168 atoms): 670 to 1,073 s each on 16 vCPUs (AMD EPYC, Intel Xeon)."]}